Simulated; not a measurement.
{"material": "amorphous Si₁O₁.₇₁N₀.₁₉ on GaAs", "family": "amorphous insulators on silicon, germanium and other cubic channels", "design": {"channel": "GaAs", "host": "Si", "guest": "Si", "share": 0.1, "nitrogen": 0.1}, "what": "one periodic stack of amorphous Si₁O₁.₇₁N₀.₁₉ and GaAs(001), with two interfaces", "formula": "Ga48As40N10O99Si51", "method": "A stack is periodic, with two abrupt interfaces on GaAs(001), and has no native oxide, interlayer, hydrogen or fixed charge. Both of the channel's faces end in Ga. The insulator has just enough extra anions to take the electrons of the faces' cut bonds. The insulator was melted and quenched between the faces by the learned potential PET-MAD, with every mass set to 25 u, under restraints that keep the channel whole, its back bonds free of anions, the anions apart and the film unpolarised. Then r²SCAN relaxed it for up to about eight steps at one k-point, with the channel's inner planes held, and lined up the two sides by the potentials at their atoms. The insulator's edges are medians over 6 cells of the glass alone, which PET-MAD quenched and r²SCAN relaxed. They are from PBE0 with 1/ε∞ of exact exchange, in one snapshot of PET-MAD's zero-point and 300 K vibrations. The channel's edges are HSE06's at r²SCAN's lattice, with the valence edge raised as spin–orbit coupling raises r²SCAN's. The code is our DFT code, but for the channel's lattice and spin–orbit shift and the glass's ε∞, which are VASP's.", "check_against_measurements": {"summary": "This method failed its check, against internal photoemission from one group on 12 channels and photoemission from seven groups on silicon. Between channels, a change in the insulator's conduction edge over the channel's valence edge was 0.68 eV off (root mean square), where 0.5 was allowed and predicting no change gives 0.70. A change of insulator was 0.69 eV off for electrons, against 0.64, and 0.87 for holes, against 0.92. Without silica, both were about twice as far off as predicting no change. Against internal photoemission, the conduction edges of insulators other than silica lay 0.5 eV too low on silicon, on average, and 0.5 eV too high on germanium. Barriers for holes were 0.7 eV too high on average, and Al₂O₃'s and HfO₂'s on silicon 0.9 to 2.3 eV too high. Nine of the alloy channels weren't compared, SiGe among them. The channel's gap, which the barrier for electrons subtracts, is unchecked, as are the density, the permittivity and the bonds.", "properties": {}}, "caveats": ["The potential feels no long-range field, and it sets where the ions near the interface end up, and so the interface's dipole. Melting eight pairs again in r²SCAN moved their mean barriers by up to 0.7 eV, and the standard errors leave that out.", "A stack has a gap if r²SCAN gives it over 0.3 eV at its one k-point. The others are averaged in, and the mean is unsound if they are the majority.", "By our own rule, a cell is partly crystallised if its cations' strongest Bragg peak is over half a perfect crystal's. Glassy ones have 0.15 to 0.4 of it, and some lie between.", "The hybrid's gaps of these glasses can miss those of real films by about 2 eV either way. Silica's is 9.9 eV against a measured 8.9 (Afanas'ev and Stesmans, 2000)."], "this_stack": {"electron_barrier_ev": 3.304, "hole_barrier_ev": 4.011, "r2scan_gap_at_one_k_point_ev": 1.32}, "mean_of_all_stacks": {"electron_barrier_ev": 3.853, "hole_barrier_ev": 3.462, "percent_with_a_gap": 70.0}, "partly_crystallised": false, "strongest_bragg_peak_of_the_cations": 0.264, "mean_atom_of_the_channel_faces": {"bonds_to_insulator_anions": 1.812, "bonds_to_insulator_cations": 0.125, "bonds_along_the_face": 0.125, "share_with_under_four_bonds": 0.188}, "largest_force_left_ev_angstrom": 0.131, "quench_ps": 13.8, "structure_from_learned_potential": {"lattice_angstrom": [[11.336, 0.0, 0.0], [0.0, 11.336, 0.0], [0.0, 0.0, 33.176]], "sites_fractional": [["Ga", 0.9696, 0.0035, 0.4347], ["Ga", 0.2763, 0.2677, 0.428], ["Ga", 0.0207, 0.5165, 0.4237], ["Ga", 0.2574, 0.7703, 0.4202], ["Ga", 0.5056, 0.0146, 0.4231], ["Ga", 0.7005, 0.2271, 0.44], ["Ga", 0.5163, 0.511, 0.4133], ["Ga", 0.7617, 0.7933, 0.429], ["As", 0.1329, 0.3749, 0.3865], ["As", 0.3735, 0.1321, 0.3827], ["As", 0.1178, 0.8966, 0.3869], ["As", 0.3784, 0.636, 0.3812], ["As", 0.6331, 0.3642, 0.3838], ["As", 0.8625, 0.1382, 0.3914], ["As", 0.6278, 0.885, 0.3822], ["As", 0.8738, 0.6343, 0.3875], ["Ga", 0.9955, 0.2465, 0.3441], ["Ga", 0.2478, 0.0037, 0.3414], ["Ga", 0.002, 0.7538, 0.3431], ["Ga", 0.2512, 0.5013, 0.3404], ["Ga", 0.5019, 0.2525, 0.34], ["Ga", 0.7557, 0.0094, 0.3423], ["Ga", 0.5094, 0.7581, 0.3396], ["Ga", 0.7561, 0.503, 0.3425], ["As", 0.125, 0.125, 0.299], ["As", 0.375, 0.375, 0.299], ["As", 0.125, 0.625, 0.299], ["As", 0.375, 0.875, 0.299], ["As", 0.625, 0.125, 0.299], ["As", 0.875, 0.375, 0.299], ["As", 0.625, 0.625, 0.299], ["As", 0.875, 0.875, 0.299], ["Ga", 0.0, 0.0, 0.2563], ["Ga", 0.25, 0.25, 0.2563], ["Ga", 0.0, 0.5, 0.2563], ["Ga", 0.25, 0.75, 0.2563], ["Ga", 0.5, 0.0, 0.2563], ["Ga", 0.75, 0.25, 0.2563], ["Ga", 0.5, 0.5, 0.2563], ["Ga", 0.75, 0.75, 0.2563], ["As", 0.125, 0.375, 0.2136], ["As", 0.375, 0.125, 0.2136], ["As", 0.125, 0.875, 0.2136], ["As", 0.375, 0.625, 0.2136], ["As", 0.625, 0.375, 0.2136], ["As", 0.875, 0.125, 0.2136], ["As", 0.625, 0.875, 0.2136], ["As", 0.875, 0.625, 0.2136], ["Ga", 0.0, 0.25, 0.1709], ["Ga", 0.25, 0.0, 0.1709], ["Ga", 0.0, 0.75, 0.1709], ["Ga", 0.25, 0.5, 0.1709], ["Ga", 0.5, 0.25, 0.1709], ["Ga", 0.75, 0.0, 0.1709], ["Ga", 0.5, 0.75, 0.1709], ["Ga", 0.75, 0.5, 0.1709], ["As", 0.125, 0.125, 0.1281], ["As", 0.375, 0.375, 0.1281], ["As", 0.125, 0.625, 0.1281], ["As", 0.375, 0.875, 0.1281], ["As", 0.625, 0.125, 0.1281], ["As", 0.875, 0.375, 0.1281], ["As", 0.625, 0.625, 0.1281], ["As", 0.875, 0.875, 0.1281], ["Ga", 0.0069, 0.9944, 0.0876], ["Ga", 0.2557, 0.2475, 0.086], ["Ga", 0.0021, 0.4983, 0.0843], ["Ga", 0.2451, 0.7537, 0.0859], ["Ga", 0.5044, 0.9968, 0.0851], ["Ga", 0.7498, 0.2543, 0.0856], ["Ga", 0.5045, 0.4947, 0.0853], ["Ga", 0.7479, 0.7495, 0.0853], ["As", 0.1359, 0.3703, 0.0411], ["As", 0.378, 0.1204, 0.0425], ["As", 0.1404, 0.8925, 0.0426], ["As", 0.3792, 0.6279, 0.0448], ["As", 0.6301, 0.3757, 0.0389], ["As", 0.8847, 0.1257, 0.0472], ["As", 0.6363, 0.8805, 0.0396], ["As", 0.8684, 0.6217, 0.0418], ["Ga", 0.0231, 0.2203, 0.0028], ["Ga", 0.2819, 0.0099, 0.987], ["Ga", 0.9873, 0.7779, 0.0148], ["Ga", 0.2797, 0.4867, 0.0029], ["Ga", 0.5328, 0.2116, 0.0036], ["Ga", 0.7823, 0.006, 0.999], ["Ga", 0.4658, 0.7901, 0.0074], ["Ga", 0.7334, 0.5185, 0.9937], ["O", 0.7637, 0.3747, 0.6511], ["O", 0.6163, 0.7813, 0.5834], ["O", 0.9738, 0.6965, 0.501], ["O", 0.9147, 0.0978, 0.5477], ["Si", 0.7529, 0.2443, 0.7528], ["Si", 0.4017, 0.7338, 0.7035], ["O", 0.2949, 0.0948, 0.8563], ["N", 0.3982, 0.6084, 0.6789], ["Si", 0.1079, 0.1874, 0.9315], ["O", 0.5136, 0.3451, 0.5257], ["O", 0.8009, 0.8067, 0.5327], ["O", 0.3139, 0.8332, 0.8682], ["O", 0.9009, 0.0364, 0.8432], ["O", 0.8238, 0.4332, 0.9596], ["O", 0.0658, 0.1597, 0.6727], ["Si", 0.105, 0.629, 0.489], ["O", 0.527, 0.0129, 0.749], ["O", 0.4638, 0.3456, 0.7084], ["Si", 0.3624, 0.1999, 0.9252], ["O", 0.3786, 0.1094, 0.5489], ["O", 0.8843, 0.8744, 0.98], ["O", 0.39, 0.9325, 0.4529], ["Si", 0.8698, 0.061, 0.5926], ["Si", 0.0955, 0.6337, 0.9343], ["O", 0.9266, 0.9856, 0.6954], ["Si", 0.9937, 0.5379, 0.8614], ["O", 0.2856, 0.9111, 0.5276], ["Si", 0.6435, 0.2832, 0.5292], ["O", 0.2345, 0.7619, 0.6237], ["O", 0.7589, 0.1322, 0.7225], ["Si", 0.911, 0.8341, 0.5032], ["O", 0.6254, 0.3059, 0.7607], ["O", 0.0697, 0.1206, 0.8907], ["O", 0.4715, 0.2691, 0.9533], ["N", 0.4494, 0.6473, 0.9057], ["O", 0.6283, 0.6052, 0.9623], ["O", 0.6504, 0.4829, 0.7099], ["O", 0.3639, 0.5132, 0.5044], ["O", 0.0371, 0.0889, 0.4765], ["O", 0.6758, 0.6256, 0.8815], ["Si", 0.1275, 0.2848, 0.6664], ["O", 0.5263, 0.0308, 0.5999], ["Si", 0.8135, 0.9989, 0.7242], ["O", 0.2779, 0.3181, 0.8275], ["Si", 0.2695, 0.0204, 0.5598], ["O", 0.7763, 0.9512, 0.5926], ["O", 0.5954, 0.1138, 0.4514], ["O", 0.2463, 0.294, 0.6931], ["O", 0.657, 0.735, 0.4661], ["O", 0.9428, 0.4365, 0.8909], ["O", 0.1392, 0.9358, 0.6677], ["O", 0.129, 0.1031, 0.9726], ["Si", 0.2581, 0.8896, 0.6451], ["O", 0.0452, 0.6819, 0.589], ["O", 0.0889, 0.4748, 0.8317], ["Si", 0.7004, 0.1035, 0.9329], ["O", 0.6723, 0.2301, 0.9117], ["O", 0.2965, 0.3578, 0.5558], ["O", 0.3822, 0.7064, 0.7513], ["Si", 0.9313, 0.8304, 0.9358], ["O", 0.4962, 0.5048, 0.7691], ["O", 0.1468, 0.0845, 0.5492], ["N", 0.3839, 0.4, 0.6336], ["O", 0.884, 0.5448, 0.5512], ["O", 0.0442, 0.5174, 0.956], ["O", 0.6191, 0.6036, 0.5341], ["Si", 0.5519, 0.6583, 0.5727], ["Si", 0.2649, 0.3988, 0.6009], ["O", 0.6694, 0.9962, 0.9025], ["O", 0.9378, 0.5066, 0.6222], ["Si", 0.0289, 0.0241, 0.6641], ["O", 0.5742, 0.4414, 0.9078], ["O", 0.356, 0.0688, 0.9411], ["O", 0.8236, 0.7138, 0.6041], ["O", 0.7615, 0.8253, 0.8526], ["Si", 0.3767, 0.3007, 0.6735], ["Si", 0.3315, 0.5608, 0.9186], ["O", 0.8755, 0.5415, 0.6946], ["N", 0.4411, 0.2454, 0.8833], ["O", 0.391, 0.7419, 0.4895], ["Si", 0.2328, 0.4544, 0.834], ["O", 0.0411, 0.389, 0.6808], ["Si", 0.5257, 0.1213, 0.6377], ["Si", 0.7989, 0.0542, 0.8086], ["Si", 0.5129, 0.0563, 0.552], ["O", 0.3486, 0.8626, 0.983], ["O", 0.8831, 0.618, 0.8449], ["O", 0.9876, 0.9109, 0.9018], ["O", 0.6162, 0.1444, 0.5389], ["O", 0.586, 0.0579, 0.6748], ["N", 0.0056, 0.28, 0.9502], ["O", 0.563, 0.5215, 0.4637], ["O", 0.1664, 0.3098, 0.6194], ["Si", 0.9052, 0.5549, 0.5043], ["O", 0.2783, 0.4986, 0.8782], ["O", 0.7089, 0.9072, 0.713], ["O", 0.2849, 0.535, 0.798], ["Si", 0.508, 0.0348, 0.7963], ["Si", 0.5735, 0.9533, 0.7071], ["O", 0.2803, 0.9771, 0.6064], ["O", 0.5953, 0.2406, 0.6264], ["O", 0.0156, 0.9064, 0.5245], ["Si", 0.024, 0.0053, 0.8667], ["Si", 0.6544, 0.9195, 0.8617], ["O", 0.1355, 0.9515, 0.8401], ["O", 0.7133, 0.3378, 0.5689], ["O", 0.0659, 0.6369, 0.8872], ["Si", 0.3777, 0.3735, 0.5155], ["O", 0.4115, 0.6739, 0.5625], ["O", 0.7851, 0.5507, 0.4804], ["Si", 0.9197, 0.6148, 0.5919], ["N", 0.4912, 0.8438, 0.6867], ["Si", 0.3674, 0.2113, 0.8403], ["O", 0.8487, 0.9771, 0.771], ["Si", 0.7544, 0.8167, 0.5791], ["Si", 0.4458, 0.533, 0.6425], ["Si", 0.4036, 0.6052, 0.7849], ["O", 0.353, 0.4672, 0.9547], ["N", 0.351, 0.8685, 0.6857], ["O", 0.3994, 0.1712, 0.6539], ["O", 0.0942, 0.6146, 0.6642], ["O", 0.6261, 0.0982, 0.9764], ["Si", 0.7789, 0.4351, 0.6956], ["O", 0.8148, 0.1751, 0.6143], ["Si", 0.9497, 0.413, 0.9395], ["Si", 0.3992, 0.8852, 0.4987], ["N", 0.649, 0.0118, 0.8207], ["Si", 0.3424, 0.6434, 0.5212], ["O", 0.1522, 0.6587, 0.4445], ["O", 0.0401, 0.7505, 0.9565], ["O", 0.5394, 0.8424, 0.8697], ["Si", 0.555, 0.412, 0.7381], ["N", 0.0277, 0.4987, 0.482], ["O", 0.5127, 0.9373, 0.5235], ["O", 0.7982, 0.194, 0.7961], ["Si", 0.7935, 0.6986, 0.8722], ["O", 0.2322, 0.2579, 0.9237], ["O", 0.199, 0.6571, 0.5235], ["N", 0.8778, 0.8798, 0.4568], ["O", 0.8465, 0.7315, 0.9167], ["Si", 0.9913, 0.5154, 0.6674], ["O", 0.8292, 0.0776, 0.95], ["O", 0.2197, 0.5355, 0.601], ["O", 0.5485, 0.5669, 0.6108], ["Si", 0.0307, 0.0506, 0.5232], ["Si", 0.5855, 0.5828, 0.9163], ["O", 0.9814, 0.0157, 0.6183], ["O", 0.3283, 0.3003, 0.4772], ["Si", 0.652, 0.6077, 0.4864], ["O", 0.4467, 0.6751, 0.8249], ["O", 0.8286, 0.3452, 0.7299], ["Si", 0.4336, 0.7497, 0.8664], ["Si", 0.2834, 0.9557, 0.8431], ["O", 0.2342, 0.6474, 0.9399], ["O", 0.3938, 0.9507, 0.8098], ["Si", 0.551, 0.3045, 0.9109], ["Si", 0.1518, 0.6496, 0.6201], ["O", 0.4571, 0.1686, 0.8051], ["Si", 0.7253, 0.2864, 0.6148], ["O", 0.723, 0.2975, 0.4892]]}, "structure_after_r2scan": {"lattice_angstrom": [[11.336, 0.0, 0.0], [0.0, 11.336, 0.0], [0.0, 0.0, 33.176]], "sites_fractional": [["Ga", 0.9598, 0.994, 0.4344], ["Ga", 0.3175, 0.309, 0.4278], ["Ga", 0.0099, 0.5024, 0.4187], ["Ga", 0.2641, 0.7814, 0.42], ["Ga", 0.4924, 0.0078, 0.4204], ["Ga", 0.6849, 0.2224, 0.438], ["Ga", 0.4648, 0.4638, 0.419], ["Ga", 0.7494, 0.7809, 0.4285], ["As", 0.1356, 0.3679, 0.3855], ["As", 0.3641, 0.1345, 0.3832], ["As", 0.1148, 0.8964, 0.3862], ["As", 0.3771, 0.6334, 0.3834], ["As", 0.6249, 0.3662, 0.3834], ["As", 0.8575, 0.1343, 0.3914], ["As", 0.6218, 0.8796, 0.3813], ["As", 0.8682, 0.6317, 0.3859], ["Ga", 0.9951, 0.2463, 0.345], ["Ga", 0.2467, 0.004, 0.3417], ["Ga", 0.0028, 0.7532, 0.3437], ["Ga", 0.2492, 0.5039, 0.3419], ["Ga", 0.5, 0.2463, 0.341], ["Ga", 0.7526, 0.0069, 0.3429], ["Ga", 0.5023, 0.7501, 0.3405], ["Ga", 0.7502, 0.4976, 0.343], ["As", 0.125, 0.125, 0.299], ["As", 0.375, 0.375, 0.299], ["As", 0.125, 0.625, 0.299], ["As", 0.375, 0.875, 0.299], ["As", 0.625, 0.125, 0.299], ["As", 0.875, 0.375, 0.299], ["As", 0.625, 0.625, 0.299], ["As", 0.875, 0.875, 0.299], ["Ga", 0.0, 0.0, 0.2563], ["Ga", 0.25, 0.25, 0.2563], ["Ga", 0.0, 0.5, 0.2563], ["Ga", 0.25, 0.75, 0.2563], ["Ga", 0.5, 0.0, 0.2563], ["Ga", 0.75, 0.25, 0.2563], ["Ga", 0.5, 0.5, 0.2563], ["Ga", 0.75, 0.75, 0.2563], ["As", 0.125, 0.375, 0.2136], ["As", 0.375, 0.125, 0.2136], ["As", 0.125, 0.875, 0.2136], ["As", 0.375, 0.625, 0.2136], ["As", 0.625, 0.375, 0.2136], ["As", 0.875, 0.125, 0.2136], ["As", 0.625, 0.875, 0.2136], ["As", 0.875, 0.625, 0.2136], ["Ga", 0.0, 0.25, 0.1709], ["Ga", 0.25, 0.0, 0.1709], ["Ga", 0.0, 0.75, 0.1709], ["Ga", 0.25, 0.5, 0.1709], ["Ga", 0.5, 0.25, 0.1709], ["Ga", 0.75, 0.0, 0.1709], ["Ga", 0.5, 0.75, 0.1709], ["Ga", 0.75, 0.5, 0.1709], ["As", 0.125, 0.125, 0.1281], ["As", 0.375, 0.375, 0.1281], ["As", 0.125, 0.625, 0.1281], ["As", 0.375, 0.875, 0.1281], ["As", 0.625, 0.125, 0.1281], ["As", 0.875, 0.375, 0.1281], ["As", 0.625, 0.625, 0.1281], ["As", 0.875, 0.875, 0.1281], ["Ga", 0.0061, 0.9948, 0.0874], ["Ga", 0.2558, 0.2471, 0.0859], ["Ga", 0.0015, 0.4972, 0.0844], ["Ga", 0.2465, 0.7515, 0.0859], ["Ga", 0.5041, 0.9963, 0.0851], ["Ga", 0.7498, 0.2529, 0.0855], ["Ga", 0.5042, 0.4933, 0.0856], ["Ga", 0.7486, 0.7476, 0.0853], ["As", 0.1339, 0.3684, 0.0404], ["As", 0.3733, 0.1153, 0.0421], ["As", 0.1366, 0.887, 0.042], ["As", 0.3788, 0.6237, 0.0445], ["As", 0.6247, 0.3695, 0.039], ["As", 0.8821, 0.1226, 0.0463], ["As", 0.6358, 0.878, 0.0395], ["As", 0.8637, 0.615, 0.0409], ["Ga", 0.0227, 0.2156, 0.003], ["Ga", 0.274, 0.9994, 0.9879], ["Ga", 0.9832, 0.7708, 0.0149], ["Ga", 0.2777, 0.4848, 0.0023], ["Ga", 0.5281, 0.2046, 0.0032], ["Ga", 0.7806, 0.0007, 0.9985], ["Ga", 0.4665, 0.7856, 0.0078], ["Ga", 0.7261, 0.5084, 0.9933], ["O", 0.7496, 0.351, 0.6508], ["O", 0.5983, 0.7588, 0.5813], ["O", 0.9638, 0.6875, 0.5002], ["O", 0.8976, 0.0829, 0.5497], ["Si", 0.7387, 0.2247, 0.7518], ["Si", 0.3903, 0.7132, 0.702], ["O", 0.2874, 0.0765, 0.857], ["N", 0.3882, 0.5891, 0.677], ["Si", 0.0998, 0.1753, 0.9311], ["O", 0.4983, 0.3288, 0.5285], ["O", 0.7839, 0.7896, 0.53], ["O", 0.3026, 0.8143, 0.8672], ["O", 0.8908, 0.0227, 0.8427], ["O", 0.8128, 0.415, 0.9607], ["O", 0.0463, 0.1396, 0.6722], ["Si", 0.0994, 0.628, 0.4863], ["O", 0.519, 0.9929, 0.7493], ["O", 0.4428, 0.3236, 0.709], ["Si", 0.3551, 0.1855, 0.9248], ["O", 0.3623, 0.0921, 0.5494], ["O", 0.8796, 0.8649, 0.9799], ["O", 0.3749, 0.9012, 0.45], ["Si", 0.8507, 0.0377, 0.5932], ["Si", 0.0865, 0.6196, 0.9351], ["O", 0.9175, 0.9621, 0.6973], ["Si", 0.9851, 0.5253, 0.8618], ["O", 0.2698, 0.8964, 0.5249], ["Si", 0.6281, 0.2668, 0.5292], ["O", 0.2188, 0.7397, 0.6247], ["O", 0.7483, 0.1122, 0.7218], ["Si", 0.8961, 0.8222, 0.5019], ["O", 0.6093, 0.2826, 0.7592], ["O", 0.0604, 0.1068, 0.8906], ["O", 0.4657, 0.255, 0.9521], ["N", 0.4398, 0.6304, 0.9046], ["O", 0.6194, 0.5906, 0.9613], ["O", 0.6314, 0.4593, 0.7083], ["O", 0.3479, 0.4905, 0.5035], ["O", 0.0177, 0.0774, 0.4781], ["O", 0.6684, 0.612, 0.8814], ["Si", 0.108, 0.2649, 0.6659], ["O", 0.5112, 0.0133, 0.5995], ["Si", 0.8012, 0.9783, 0.7241], ["O", 0.2661, 0.3004, 0.8278], ["Si", 0.2534, 0.0018, 0.5586], ["O", 0.7596, 0.9263, 0.5917], ["O", 0.5851, 0.1031, 0.4493], ["O", 0.2264, 0.274, 0.6929], ["O", 0.6438, 0.7175, 0.4641], ["O", 0.9299, 0.4265, 0.8913], ["O", 0.1272, 0.9178, 0.6671], ["O", 0.1221, 0.0945, 0.9729], ["Si", 0.2442, 0.869, 0.644], ["O", 0.0284, 0.6655, 0.5892], ["O", 0.0791, 0.4586, 0.8326], ["Si", 0.6925, 0.0908, 0.9324], ["O", 0.6645, 0.2151, 0.9098], ["O", 0.2802, 0.3399, 0.5569], ["O", 0.3717, 0.6841, 0.7499], ["Si", 0.9252, 0.818, 0.9358], ["O", 0.4837, 0.4826, 0.7692], ["O", 0.13, 0.0668, 0.5504], ["N", 0.3657, 0.381, 0.634], ["O", 0.8841, 0.5224, 0.547], ["O", 0.0272, 0.508, 0.9569], ["O", 0.6111, 0.5832, 0.5323], ["Si", 0.5413, 0.6309, 0.5712], ["Si", 0.2466, 0.3797, 0.6014], ["O", 0.6566, 0.9801, 0.904], ["O", 0.9209, 0.4856, 0.6199], ["Si", 0.0141, 0.0026, 0.6641], ["O", 0.5668, 0.4263, 0.9062], ["O", 0.3481, 0.0553, 0.9415], ["O", 0.8042, 0.6864, 0.5996], ["O", 0.7517, 0.813, 0.8538], ["Si", 0.357, 0.2809, 0.6733], ["Si", 0.3243, 0.5427, 0.9187], ["O", 0.8555, 0.5224, 0.6927], ["N", 0.4323, 0.2297, 0.8824], ["O", 0.3867, 0.721, 0.4931], ["Si", 0.2225, 0.4371, 0.8346], ["O", 0.0202, 0.3687, 0.6798], ["Si", 0.5073, 0.1035, 0.6373], ["Si", 0.7859, 0.0373, 0.8086], ["Si", 0.4968, 0.0403, 0.5514], ["O", 0.3449, 0.8531, 0.9849], ["O", 0.8765, 0.6078, 0.8452], ["O", 0.9793, 0.8969, 0.9011], ["O", 0.6009, 0.1273, 0.5386], ["O", 0.5675, 0.0417, 0.6749], ["N", 0.9999, 0.2703, 0.9498], ["O", 0.5522, 0.5006, 0.4626], ["O", 0.1486, 0.2892, 0.6194], ["Si", 0.8999, 0.545, 0.5], ["O", 0.268, 0.4799, 0.8791], ["O", 0.6966, 0.8885, 0.7114], ["O", 0.2748, 0.5186, 0.799], ["Si", 0.497, 0.0169, 0.7962], ["Si", 0.561, 0.9351, 0.7065], ["O", 0.2664, 0.953, 0.6046], ["O", 0.5758, 0.224, 0.6266], ["O", 0.9971, 0.8932, 0.5256], ["Si", 0.0139, 0.9923, 0.8662], ["Si", 0.6424, 0.9047, 0.8627], ["O", 0.1252, 0.9376, 0.8397], ["O", 0.7009, 0.3163, 0.5692], ["O", 0.0605, 0.6218, 0.8878], ["Si", 0.3615, 0.351, 0.5166], ["O", 0.3985, 0.6387, 0.5641], ["O", 0.7776, 0.5384, 0.4775], ["Si", 0.9061, 0.5922, 0.5886], ["N", 0.4791, 0.8248, 0.6866], ["Si", 0.357, 0.1938, 0.84], ["O", 0.8318, 0.9569, 0.7714], ["Si", 0.7367, 0.7936, 0.5762], ["Si", 0.435, 0.5115, 0.6409], ["Si", 0.3936, 0.5861, 0.7843], ["O", 0.3538, 0.4531, 0.9553], ["N", 0.3386, 0.8489, 0.6849], ["O", 0.3803, 0.1513, 0.6536], ["O", 0.0734, 0.5948, 0.6639], ["O", 0.623, 0.0918, 0.9768], ["Si", 0.7615, 0.4144, 0.6945], ["O", 0.7913, 0.1476, 0.6162], ["Si", 0.9382, 0.4008, 0.9397], ["Si", 0.3857, 0.8643, 0.4979], ["N", 0.6365, 0.9961, 0.8217], ["Si", 0.3296, 0.6194, 0.5217], ["O", 0.1552, 0.6831, 0.4469], ["O", 0.0364, 0.7403, 0.9563], ["O", 0.5278, 0.8266, 0.8701], ["Si", 0.5379, 0.3893, 0.7371], ["N", 0.0239, 0.4983, 0.476], ["O", 0.4968, 0.9243, 0.5215], ["O", 0.7842, 0.176, 0.7952], ["Si", 0.7859, 0.6862, 0.8728], ["O", 0.2252, 0.2441, 0.923], ["O", 0.1872, 0.6385, 0.5243], ["N", 0.8656, 0.8698, 0.4557], ["O", 0.8403, 0.7176, 0.9174], ["Si", 0.9711, 0.4949, 0.6655], ["O", 0.823, 0.0654, 0.9482], ["O", 0.1996, 0.5152, 0.6018], ["O", 0.5424, 0.5409, 0.6103], ["Si", 0.0127, 0.0371, 0.5242], ["Si", 0.5766, 0.5675, 0.9155], ["O", 0.9613, 0.9908, 0.6193], ["O", 0.3101, 0.2699, 0.4813], ["Si", 0.6403, 0.5881, 0.4835], ["O", 0.4394, 0.6587, 0.8236], ["O", 0.8125, 0.3279, 0.7298], ["Si", 0.4238, 0.7322, 0.8653], ["Si", 0.2728, 0.9383, 0.8428], ["O", 0.2257, 0.6248, 0.9423], ["O", 0.3822, 0.9332, 0.8093], ["Si", 0.5432, 0.2894, 0.9094], ["Si", 0.1334, 0.6299, 0.6203], ["O", 0.4444, 0.1504, 0.8043], ["Si", 0.708, 0.2635, 0.6147], ["O", 0.7055, 0.2836, 0.4891]]}, "definitions": "The barrier for holes is the channel's valence edge less the insulator's, and that for electrons is the insulator's conduction edge less the channel's. By our own rule, the glass's valence edge passes over one filled level for every 20 anions, which in oxides usually puts it 0.2 to 0.7 eV under the highest, and with nitrogen can put it further. Its conduction edge passes over up to as many empty levels that are spread over fewer than ten atoms.", "run_times": ["r²SCAN and HSE06 on the channel's crystal in our DFT code (8 atoms): 46 s on 16 vCPUs (Intel Xeon).", "melt, quench and vibrations of the glass with PET-MAD, 6 runs (119 atoms): 1,652 to 2,579 s each on 4 vCPUs (AMD EPYC).", "r²SCAN relaxation of the glass in our DFT code, 6 runs (119 atoms): 101 to 241 s each on 16 vCPUs (AMD EPYC, Intel Xeon).", "levels of the glass in our DFT code, once with HSE06 and twice with dielectric-dependent PBE0, 6 runs (119 atoms): 208 to 285 s each on 16 vCPUs (AMD EPYC).", "melt and quench of the insulator on the channel with PET-MAD, 10 runs (248 atoms): 570 to 1,931 s each on 16 vCPUs (AMD EPYC, Intel Xeon).", "r²SCAN relaxation of the stack in our DFT code, 10 runs (248 atoms): 221 to 701 s each on 16 vCPUs (AMD EPYC, Intel Xeon)."]}